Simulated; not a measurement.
{"formula": "Ba2Ag4In3Sn", "space_group": "P-4m2", "property": "surface energy and work function", "of": {"face": "(0 0 1)", "terminations": ["half a plane of Ba, with In at 1.47 Å beneath it as cut", "half a plane of Ba, with Ag at 1.35 Å beneath it as cut"]}, "method": {"name": "r²SCAN on a slab", "program": "dft", "known_error": "In our r²SCAN tests, work functions were 0.2 eV too low on average and up to 0.7 (37 faces of 16 crystals), and five elements' mean surface energies within 21% of measurement; compounds' are untested."}, "notes": ["The surface stress is rough: in our test on one face of a metal, it went from 0.8 to 1.9 N/m with the mesh and the thickness.", "The cut leaves half of one plane on each side, and a face that ends in a whole plane can have very different values.", "The cut breaks 16.9 Ba–Ag (3.69 to 3.73 Å), 12.7 Ba–In (3.74 to 3.77 Å), 4.2 Ag–In (2.81 Å) and 4.2 Ba–Sn (3.77 Å) bonds per nm², for the two new faces together.", "The slab's two sides differ, so its energy and stress are their means, and any pair of numbers is in the order of the terminations.", "The slab is bare and stoichiometric. A learned potential (PET-OMat) chose its cut and starting positions, from which r²SCAN relaxed it, with its middle held. A reconstruction may have been missed, and no other thickness was tried.", "The values leave out spin–orbit coupling."], "values": {"mean_surface_energy_J_per_m2": 0.78, "work_function_eV": [2.0, 1.75], "mean_tensile_surface_stress_averaged_over_directions_N_per_m": -0.4, "outer_atoms_move_out_from_slab_middle_A": [{"Ba": -0.35}, {"Ba": -0.45}]}, "structure": {"cell": {"a": 4.862, "c": 11.427}, "sites": [["Ba", "2g", 0, 0.5, 0.2479], ["Ag", "1a", 0, 0, 0], ["Ag", "1b", 0.5, 0.5, 0], ["Ag", "2g", 0, 0.5, 0.6341], ["In", "1c", 0.5, 0.5, 0.5], ["In", "2g", 0, 0.5, 0.8804], ["Sn", "1d", 0, 0, 0.5]], "relaxed_in": "r²SCAN", "starting_structure": "a calculated one from the Alexandria database", "slab": {"atoms": 20, "thickness_A": 11.4, "surface_cell": {"a": 6.88, "b": 6.88, "gamma": 90.0}}}, "ground_state": {"method": "r²SCAN", "program": "dft", "energy_above_hull_meV_per_atom": 48, "magnetic_order": "none"}, "notes_on_the_results": {"notes": ["Another cut of this face gives 0.79 J/m², as the mean of its two sides."]}, "run_times": {"this_property": ["The learned potential PET-OMat, first guess at the structure, which DFT may not use (10 atoms): 14 s on 4 vCPUs (AMD EPYC).", "The learned potential PET-OMat, screening and relaxations of candidate slabs, 3 runs (at most 112 atoms): from 26 s (1 face) to 4.6 min (13 faces) on 16 vCPUs (Intel Xeon), summing to 5.5 min.", "r²SCAN relaxation in a fixed cell, 4 runs (cell with vacuum): from 40 s (10 atoms, 64 k-points, 4 steps) to 4.5 min (40 atoms, 18 k-points, 8 steps) on 16 vCPUs (Intel Xeon), summing to 8.1 min.", "r²SCAN single point, 7 runs: from 24 s (10 atoms, 840 k-points) to 2.2 min (40 atoms, 40 k-points, cell with vacuum) on 16 vCPUs (Intel Xeon), summing to 7.5 min.", "r²SCAN single point (10 atoms, 144 k-points, cell with vacuum): 2.5 min on 4 vCPUs (Intel Xeon).", "Together these used 5.8 vCPU-hours.", "These runs were for 4 cuts of its faces together."]}}